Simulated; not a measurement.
{"formula": "CaGa2Te4", "space_group": "Cccm", "property": "refractive index and optical absorption", "method": {"name": "r²SCAN+rVV10 by independent particles, moved to HSE06's gap, without excitons, local fields, phonons or spin–orbit coupling", "program": "dft", "known_error": "In our tests on 54 crystals with direct gaps over 1.2 eV, it missed the refractive index measured below the gap by 3% on average, while Abbe numbers were about a quarter too high, and absorption near the edge was often only half the measured."}, "notes": ["If p, d or f levels of Te form a band edge, spin–orbit coupling mixes them, which can brighten a weak or forbidden transition, though not one that parity forbids, and can shrink the spread between polarisations.", "Coordinates of k are in the reciprocal axes of the conventional cell.", "The remaining notes are on the crystal's structure and ground state.", "Without spin–orbit coupling, a narrow gap in r²SCAN+rVV10 of a compound of Sb, Te, Hg or Tl can be too wide as well as too narrow."], "caution": "Some of these results are doubtful; see the notes after them.", "structure": {"cell": {"a": 6.717, "b": 11.368, "c": 11.401}, "sites": [["Ca", "4a", 0, 0, 0.25], ["Ga", "8l", 0.0018, 0.2611, 0], ["Te", "8k", 0.25, 0.25, 0.1786], ["Te", "8l", 0.2323, 0.9277, 0]], "relaxed_in": "r²SCAN+rVV10", "starting_structure": "a calculated one, made by putting other elements into a structure from the Materials Project or the Crystallography Open Database and relaxing it with the learned potential PET-OMat"}, "values": {"refractive_index_at_long_wavelengths": 2.98, "electronic_permittivity": 8.88, "refractive_index_at_589_nm": 3.56, "refractive_index_at_589_nm_by_polarisation": {"along a": 3.84, "along b": 3.41, "along c": 3.43}, "birefringence_at_long_wavelengths": 0.349, "birefringence_at_589_nm": 0.435, "abbe_number": null, "onset_of_direct_absorption_at_1_per_μm_eV": 2.2, "onset_above_band_gap_eV": 1.26, "onset_of_direct_absorption_at_10_per_μm_eV": 2.49, "direct_absorption_at_589_nm_per_μm": 0.45, "efficiency_of_an_ideal_solar_cell_0.5_μm_thick_by_direct_absorption_percent": 6.9}, "ground_state": {"method": "r²SCAN+rVV10", "program": "dft", "energy_above_hull_meV_per_atom": 22, "magnetic_order": "none"}, "notes_on_the_results": {"notes": ["Every transition is moved up by 0.43 eV, which makes the least direct gap 1.18 eV, as in HSE06. The band gap in HSE06 is 0.94 eV, and without phonons nothing is absorbed between the two.", "The transition across r²SCAN+rVV10's least direct gap, at the zone-boundary point k = (0, 1, 0), is forbidden or nearly so: its Kane energy 2|p|²/m is under 0.01 eV. The first transition at that point whose mean Kane energy is 1 eV or more lies 1.38 eV higher.", "Direct absorption that is under 1 per μm, but can still matter in a thick piece, begins at the least direct gap of 1.18 eV.", "Some polarisation reaches 1 per μm at 2.12 eV, and at 2.27 eV all of them do, a spread of 0.15 eV. By axis, it is first reached at 2.27 eV along a, 2.25 eV along b and 2.12 eV along c.", "Up to 8 eV, the mean ε₂, smoothed, has peaks of 12 at 3.6 eV and 14 at 5.1 eV.", "Light of 589 nm lies above the direct gap, so the index there is the real part of a complex one, which we haven't tested and which can change fast with the wavelength. The mean index rises by 0.8822 from 656 to 486 nm, for an Abbe number of 2.9, which doesn't count, since the crystal absorbs at or near those wavelengths.", "Sunlight (AM1.5G) offers 51.5 mA/cm² above the band gap of 0.94 eV, of which a film 500 nm thick on a mirror, with no reflection at its front, absorbs 12.3 by direct transitions. With only the radiative loss of a perfect absorber with that gap, a film's efficiency would be 6.9%.", "Spin–orbit coupling, which is left out, narrows the least direct gap by 0.06 eV, and may move the onsets by as much.", "The onsets share the error of HSE06's gap. In our tests on 27 semiconductors to which it gave under 1 eV, HSE06 missed the measured gap by 0.2 eV on average."]}, "run_times": {"this_property": ["HSE06 single point with band energies (14 atoms, 32 k-points, bands at 1 k-point): 36 s on 16 vCPUs (AMD EPYC).", "r²SCAN+rVV10 single point with independent-particle optics, 2 runs (14 atoms, 81 k-points): 49 s (1 k-point for the optics, 33 empty bands) and 17 min (86 empty bands) on 4 vCPUs (AMD EPYC).", "Together these used 81 vCPU-minutes."]}}